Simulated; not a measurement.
{"formula": "Rb3Li2MgF9", "space_group": "P-3m1", "property": "band gap", "method": {"name": "HSE06, without phonons or spin–orbit coupling", "program": "dft", "known_error": "In our tests HSE06 and r²SCAN disagreed on which magnets are half-metals, as on Co₂MnSi and Co₂FeSi, and we have no test of one spin's gap against measurement."}, "notes": ["HSE06 exaggerates a metal's splitting of the spins, and can make a half-metal of one that really has no such gap, or no moments.", "The calculation keeps the crystal's symmetry, so it could miss a gap that needs orbitals or charges to order, or atoms to pair.", "The remaining notes are on the crystal's structure and ground state.", "r²SCAN can give a metal moments that are too large, or that the real one lacks, and can choose the wrong order."], "caution": "The crystal's structure or ground state is in some doubt; see the notes after the results.", "structure": {"cell": {"a": 5.702, "c": 7.329}, "sites": [["Rb", "1a", 0, 0, 0], ["Rb", "2d", "1/3", "2/3", 0.3272], ["Li", "2d", "1/3", "2/3", 0.7946], ["Mg", "1b", 0, 0, 0.5], ["F", "3e", 0.5, 0, 0], ["F", "6i", 0.1635, 0.8365, 0.6584]], "relaxed_in": "r²SCAN", "starting_structure": "a calculated one from the Alexandria database"}, "values": {"band_gap_eV": 0.0, "gap_of_one_spin_eV": 9.96, "sizes_of_the_largest_moments_within_atomic_spheres_μB": {"F": 0.49}}, "ground_state": {"method": "r²SCAN", "program": "dft", "energy_above_hull_meV_per_atom": 79, "band_gap_eV": 0.0, "magnetic_order": "ferromagnetic"}, "notes_on_the_results": {"notes": ["It is a half-metal in HSE06: the majority spin has a gap of 9.96 eV, with the Fermi level about 0.5 eV above the gap's lower edge.", "In r²SCAN it is a half-metal too.", "The remaining notes are on the crystal's structure and ground state.", "The ground state's Fermi level lies about 0.3 eV below a gap of about 8.6 eV, with 2 holes between them for every 15 atoms. The crystal's carriers and moments are those of holes in its anions' p bands. A functional without exact exchange spreads such holes too far, and so can a hybrid on the same symmetric structure. A real crystal would probably trap them, on single anions or in bonds between two, and not be a magnetic metal."]}, "run_times": {"this_property": ["HSE06 single point with band energies (15 atoms, 100 k-points, bands at 5 k-points, spin-polarised): 96 s on 16 vCPUs (Intel Xeon)."]}}